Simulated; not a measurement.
{"step": "CH3C* → CH2C* + H*", "face": "β-Mo₂N(001)", "about": "Part of a network of reactions for the thermal atomic layer deposition of Mo2N on itself. The slab was cut from the crystal at rev-vdW-DF2's lattice (a = 4.244, c = 7.987 Å), and is 10.3 Å thick, with its lowest 67% of atoms held and Mo and N outermost. In rev-vdW-DF2 it had the lowest surface energy of 12 endings with the film's own formula, of 8 low-index faces that aren't polar, each in its smallest cell. In rev-vdW-DF2's tests of this slab with Cl, CO and an adatom, a finer k-mesh than the energies' moved an energy of adsorption by up to 0.03 eV (1.3%), a wider cell (where the site was the same) by 0.01 eV (0.4%), and more held layers by 0.01 eV (0.6%), where the percentages are of those energies' mean size. In rev-vdW-DF2 3.5% of the bulk crystal's phonon modes are imaginary, down to 125i cm⁻¹, so it may distort, though this slab didn't. By that functional's static energies this ending would take up more N wherever the film is stable, so a lone fragment here binds to a face that would probably be partly covered. Vibrations are taken on a rigid slab, so by the reduced mass the stretch of a bond to one of its N, other than H's, can be a quarter or more too low. The film is taken to be this form of the crystal, though it may grow in another, or be amorphous.", "method": "Plane-wave PAW DFT in our DFT code. rev-vdW-DF2 made the structures and vibrations, from starts that learned potentials proposed, and r²SCAN+rVV10, optB88-vdW and RPBE are single points on those structures. optB88-vdW is close kin to rev-vdW-DF2, so their agreement shows little, and RPBE has no dispersion, so it binds large fragments too weakly. A star marks what is adsorbed. Each fragment is alone in its cell on a clean face, where a film that grows is crowded and rough. Energies are electronic, with no zero-point energy unless they say so. The slab is Mo72N36, with its lowest 72 atoms held, in a cell of 1.08 nm² by 27.5 Å, with a dipole correction. Its k-mesh is 2×2 shifted for structures and 3×3 shifted for energies, which are extrapolated from a Gaussian smearing of 0.2 eV. Each energy had a search for lower electronic states. rev-vdW-DF2's also tested for a magnet, and the other methods have spin only where it found one. Wavenumbers are with the slab held still, so by the reduced mass the stretch of a bond to one of its atoms is too low, by up to about half where that atom is much the lighter. Reactants and products are each at their lowest found, and apart, from runs that aren't among those timed here. Atoms count as bonded within 1.22 times the sum of their covalent radii plus 0.1 Å, and hollows of different stacking aren't told apart.", "search": "The learned potential PET-MAD began 18 scans and 40 guesses with the bonds half made, and refined the lowest, which it also tried at 24 other places. Another learned potential climbed from 32 copies of the lowest tops. DFT tried 2 of the lowest paths, and a lower one may exist. Moves between sites and conformers are taken to be faster than the step. One calculator jumped between all these structures, which is the likely cause of any warning on its trajectory's energy.", "known_errors": ["Against 15 barriers of small molecules on Ru, Rh, Ir and NiAl, derived from measurements (three are those of functionals that match molecular beams, one of them RPBE), the mean absolute error was 0.41 eV (46% of the mean size) in rev-vdW-DF2, 0.50 (55%) in r²SCAN+rVV10, 0.35 (39%) in optB88-vdW and 0.16 (18%) in RPBE. On average rev-vdW-DF2 put the 7 from the gas 0.56 eV (77%) too low, the 5 splittings on the surface 0.29 eV (31%) too low and the 3 recombinations 0.28 eV (22%) too high. In rev-vdW-DF2, 29 differences between them of over 0.2 eV (0.87 on average) were 58% off, and 86% had the right sign. So rev-vdW-DF2 missed our pass mark (0.2 eV and 25%, with differences under 50% off and 85% right in sign). RPBE met it. Trends between faces are barely tested. No measured case had a halogen, a precursor or a large ligand, or was on Mo or a silicide.", "A random 162 steps were searched again on PET-MAD alone, about three times as hard and from another seed. In rev-vdW-DF2 its top was over 0.1 eV lower (about 14% of a typical barrier) in 24, and that much higher in 11. Only 10 of the lower ones were converged saddles that lead to the products, and those were at most 0.5 eV lower.", "As a test of the program alone, VASP made r²SCAN+rVV10 single points on the same structures for 1099 steps of smaller fragments without spin. Its barriers differed from our DFT code's by a mean 0.004 eV (0.6% of their mean size), and by at most 0.03."], "outcome": "The top is a saddle that was converged on DFT's forces, with a negative curvature along its mode. DFT relaxations from its two sides gave the structures before and after it. Those could stop at 0.05 eV/Å, so either may be a shelf and no true minimum.", "top_above_the_reactants_eV": {"rev-vdW-DF2": 0.36, "r²SCAN+rVV10": 0.38, "optB88-vdW": 0.37, "RPBE": 0.39, "range": "0.03 eV, 8% of their mean size (0.02 eV without RPBE)"}, "reaction_energy_eV": {"rev-vdW-DF2": -0.2, "r²SCAN+rVV10": -0.18, "optB88-vdW": -0.14, "RPBE": -0.11, "range": "0.09 eV, 57% of their mean size (0.06 eV without RPBE)", "signs": "agree"}, "rates": {"about": "By transition-state theory, at kT/h over the highest in free energy of the top and the two sides, with no tunnelling, diffusion or count of equivalent paths. Where two fragments meet, a constant is per site, and is to be multiplied by both coverages. The adsorbate's atoms vibrate harmonically on a rigid slab, with imaginary modes and those under 50 cm⁻¹ raised to that, which understates the entropy of what is loosely bound.", "°C": [200, 300, 400], "forward": {"rev-vdW-DF2_zero_point_change_to_the_top_eV": -0.11, "rev-vdW-DF2_prefactor_over_the_top_at_300_°C_per_s": "6.3e+12", "log10_rate_constant_per_s": {"rev-vdW-DF2": [10.1, 10.6, 11.0], "r²SCAN+rVV10": [9.9, 10.5, 10.9], "optB88-vdW": [10.0, 10.5, 10.9], "RPBE": [9.7, 10.3, 10.7], "range": [0.4, 0.3, 0.3], "range_without_RPBE": [0.2, 0.1, 0.1]}}, "backward": {"rev-vdW-DF2_zero_point_change_to_the_top_eV": 0.05, "rev-vdW-DF2_prefactor_over_the_top_at_300_°C_per_s": "7.0e+12", "log10_rate_constant_per_s": {"rev-vdW-DF2": [6.4, 7.6, 8.3], "r²SCAN+rVV10": [6.4, 7.6, 8.4], "optB88-vdW": [6.8, 7.9, 8.6], "RPBE": [7.0, 8.0, 8.7], "range": [0.6, 0.4, 0.4], "range_without_RPBE": [0.4, 0.3, 0.3]}}}, "in_rev-vdW-DF2": {"apart": {"CH3C*": "C to 4 Mo; C to 1 Mo; H to 1 Mo", "CH2C*": "C to 4 Mo; C to 1 Mo", "H*": "H to 4 Mo"}, "along_the_path": {"before": {"eV_against_the_top_on_the_structures_mesh": -0.36, "parting_C2–H5_Å": 1.17, "bonded": "C to 4 Mo; C to 1 Mo; H to 1 Mo"}, "top": {"eV_against_the_top_on_the_structures_mesh": 0.0, "parting_C2–H5_Å": 1.71, "bonded": "C to 4 Mo; C to 1 Mo; H to 1 Mo"}, "after": {"eV_against_the_top_on_the_structures_mesh": -0.57, "parting_C2–H5_Å": 3.57, "bonded": "C to 4 Mo; C to 1 Mo; H to 4 Mo"}}, "at_the_top": {"bonds_to_the_slab_Å": {"C1–Mo(s)": [2.19, 2.23, 2.23, 2.32], "C2–Mo(s)": [2.35], "H5–Mo(s)": [1.76]}, "own_bonds_Å": {"C1–C2": 1.44, "C2–H3": 1.1, "C2–H4": 1.1}, "bader_charge_e": -1.11, "bader_charges_e": {"C1": -0.86, "C2": -0.12, "H3": 0.03, "H4": 0.03, "H5": -0.19}, "work_function_eV": {"clean": 4.15, "with_it": 4.01}, "d_band_centre_of_the_bonded_atoms_when_clean_eV": -0.3, "largest_move_of_a_slab_atom_Å": 0.18, "wavenumbers_cm-1": "745i 199 250 367 413 515 517 876 1004 1020 1123 1422 1700 2950 3011", "structure_Å": "C1 0.00 0.00 0.76; C2 0.64 0.63 1.89; H3 1.37 0.07 2.49; H4 0.09 1.37 2.49; H5 1.83 1.79 1.47; Mo(s) 1.40 1.39 -0.20; Mo(s) -1.48 -1.47 -0.24; Mo(s) -1.50 1.30 -0.26; Mo(s) 1.29 -1.51 -0.26"}}, "run_times": ["a search for a fragment's poses with the learned potential PET-MAD (113 atoms): 285 s on 16 vCPUs (Intel Xeon).", "a search for a step's saddles with the learned potential PET-MAD (113 atoms): 1,724 s on 16 vCPUs (AMD EPYC).", "rev-vdW-DF2 search for a saddle and its ends in our DFT code, with the learned potential PET-MAD choosing the steps (113 atoms): 1,276 s on 16 vCPUs (Intel Xeon).", "rev-vdW-DF2 relaxation of a slab in our DFT code (108 atoms): 56 s on 16 vCPUs (AMD EPYC).", "rev-vdW-DF2 single point on a slab in our DFT code, with a search for lower electronic states, 3 runs (108 to 113 atoms): 31 to 1,487 s each on 16 vCPUs (AMD EPYC, Intel Xeon).", "r²SCAN+rVV10 single point on a slab in our DFT code, with a search for lower electronic states, 2 runs (108 to 113 atoms): 227 to 942 s each on 16 vCPUs (AMD EPYC, Intel Xeon).", "optB88-vdW single point on a slab in our DFT code, with a search for lower electronic states, 2 runs (108 to 113 atoms): 64 to 95 s each on 16 vCPUs (AMD EPYC, Intel Xeon).", "RPBE single point on a slab in our DFT code, with a search for lower electronic states, 2 runs (108 to 113 atoms): 122 to 243 s each on 16 vCPUs (Intel Xeon).", "searches for saddles and their ends with a learned potential, and not DFT (113 atoms): 26 s on one shared H100.", "rev-vdW-DF2 force constants of an adsorbate by finite differences in our DFT code (113 atoms): 998 s on 16 vCPUs (AMD EPYC)."]}